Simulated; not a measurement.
{"material": "amorphous Ge₁₆Se₇₅S₉", "family": "selector and phase-change alloys", "design": {"base": "Se", "second": "Ge", "second_percent": 16, "third": "S", "third_percent": 9, "fourth": null, "fourth_percent": 0}, "nominal_atomic_percent": {"Ge": 16.0, "S": 9.0, "Se": 75.0}, "method": "One cell of this glass, which learned potentials quenched from the melt and DFT then relaxed. One cell's values scatter about the glass's. The melts were cooled under a load, which was chosen to bring six trial glasses near their measured densities. So fast a quench leaves more disorder than a real glass has, and the composition may really crystallise or unmix. VASP then calculated the cells in r²SCAN+rVV10 at one k-point, without spin. A cell counts as relaxed if no force is over 0.15 eV/Å. A learned potential proposes how the ions follow a strain or a field, and directions in which it slides are pinned. That can leave one cell's modulus a fifth too high. The moduli are Voigt's averages, an upper bound. Neighbours are counted within 0.4 Å of the sum of their covalent radii but not across four-membered rings, and their means are over the atoms. The mean bond length averages each kind of bond's median. The formation energy is from the elements' crystals and molecules, whose runs had their own cutoff and k-meshes, with no correction. The electrons' responses are plain r²SCAN's. The spectrum is of independent electrons on a finer mesh, with the empty bands raised by HSE06's shift. Tauc's line is fitted where α is 100,000 to 400,000 per cm. The index is at 1550 nm, from that spectrum alone. The index leaves out the defects' absorption, below the Tauc gap or under 0.25 eV in r²SCAN. A nearly gapless cell's index can be a fifth from the others'.", "check_against_measurements": {"summary": "Against measurements on chalcogenide films and glasses, this method's mean error, and its root-mean-square error in a change, were: density 3% low and 4% (32 cases, and 1 with no value); Young's modulus 14% low and 20% (32 cases); index 7% high and 11% (18 cases); dielectric constant κ 4% high and 24% (8 cases, and 2 with no value); Tauc gap 22% low and 29% (27 cases). Over amorphous materials of all sorts, they were 1% high and 2% for 50 bond lengths, and 1% high and 13% for 53 coordination numbers. Between like materials the Tauc gap did no better than predicting no change. There were too few cases to judge dielectric constant κ. No formation energy or thermal conductivity was compared.", "properties": {"density": {"bar": "met", "least_change_taken_as_resolved": "10%"}, "Young's modulus": {"bar": "missed, with an error in a change of 20%, against a bar of 13% and 44% for predicting no change", "least_change_taken_as_resolved": "22%"}, "refractive index": {"bar": "missed, with an error in a change of 11%, against a bar of 3.5% and 22% for predicting no change", "least_change_taken_as_resolved": "13%"}, "mean bond length": {"bar": "missed, with an error in a change of 2.7% among films, against a bar of 2% and 22% for predicting no change", "least_change_taken_as_resolved": "4%"}, "mean coordination number": {"bar": "missed, with an error in a change of 13% (15% among films), against a bar of 10% and 69% for predicting no change", "least_change_taken_as_resolved": "17%"}}, "failed": {"Tauc gap, between like materials": "an error in a change of 29%, against a bar of 9% and 24% for predicting no change"}}, "atoms_in_the_cell": {"Ge": 16, "S": 9, "Se": 75}, "density_g_per_cm3": 3.84, "mean_coordination": 2.32, "mean_bond_length_angstrom": 2.347, "formation_energy_ev_per_atom": -0.051, "failures": ["It gave no elastic constants. They came out unstable, which this method's noise can cause."], "structure_from_the_learned_potential": {"cubic_cell_side_angstrom": 14.653, "positions_angstrom": {"Ge": [[5.04, 4.961, 7.872], [1.93, 6.382, 1.855], [3.323, 5.12, 4.647], [13.437, 3.172, 7.861], [9.443, 8.805, 12.621], [14.296, 5.765, 5.616], [8.608, 0.053, 3.551], [8.323, 7.993, 0.683], [4.147, 11.518, 6.725], [3.707, 1.736, 8.402], [4.402, 0.44, 5.591], [1.843, 9.759, 7.686], [3.862, 11.596, 13.357], [0.793, 13.077, 13.922], [8.185, 5.61, 8.873], [13.095, 13.123, 1.002]], "S": [[1.722, 0.422, 14.373], [5.19, 4.483, 5.686], [6.754, 3.932, 8.861], [1.901, 11.946, 12.361], [13.245, 0.643, 1.595], [2.545, 3.311, 3.58], [11.261, 2.634, 7.815], [13.712, 2.634, 12.466], [10.849, 6.894, 9.951]], "Se": [[12.3, 12.701, 8.434], [3.535, 10.504, 0.835], [9.671, 1.455, 1.976], [10.101, 14.498, 0.353], [9.22, 5.963, 6.795], [7.413, 1.82, 4.611], [0.017, 0.738, 3.218], [5.23, 7.336, 8.118], [1.88, 6.993, 14.197], [14.281, 9.701, 6.815], [9.773, 5.005, 10.509], [13.401, 6.814, 3.639], [0.66, 2.725, 10.945], [0.414, 13.293, 6.069], [10.031, 13.658, 5.162], [8.702, 8.371, 6.696], [10.445, 14.082, 9.044], [0.541, 8.074, 2.885], [2.344, 1.147, 6.532], [7.832, 13.735, 0.215], [0.187, 11.178, 5.08], [5.718, 4.572, 14.455], [3.42, 9.39, 5.947], [12.137, 10.067, 2.813], [2.126, 8.42, 9.639], [9.681, 4.75, 0.442], [4.051, 6.528, 2.894], [8.368, 0.366, 12.072], [10.174, 9.354, 0.138], [8.699, 6.13, 2.085], [6.291, 2.33, 14.487], [2.448, 12.013, 8.284], [3.508, 0.686, 10.547], [8.416, 13.116, 6.714], [4.862, 8.643, 0.536], [5.308, 1.551, 3.644], [11.18, 12.081, 1.91], [8.779, 10.688, 11.292], [7.515, 10.938, 6.139], [13.43, 0.017, 5.126], [5.784, 1.134, 7.387], [3.473, 14.326, 0.823], [14.614, 8.442, 10.565], [13.203, 13.394, 13.258], [4.537, 5.017, 12.472], [14.049, 5.147, 9.039], [7.052, 11.243, 12.714], [13.284, 5.419, 0.088], [1.897, 6.289, 6.146], [13.868, 3.441, 5.545], [5.027, 10.285, 11.785], [7.648, 7.337, 13.144], [5.17, 13.71, 10.299], [2.303, 4.944, 13.137], [3.144, 4.012, 8.879], [7.49, 12.931, 2.416], [13.87, 10.611, 11.17], [14.636, 1.467, 9.055], [4.461, 12.855, 4.808], [0.977, 4.201, 2.292], [6.133, 11.174, 8.006], [11.954, 10.828, 9.818], [8.119, 2.501, 12.939], [12.871, 4.687, 12.544], [10.994, 1.592, 9.747], [6.992, 7.518, 9.674], [9.547, 8.715, 4.581], [11.741, 4.074, 1.257], [11.443, 7.765, 11.851], [4.915, 13.734, 13.718], [6.733, 9.277, 1.891], [11.491, 10.086, 5.011], [7.17, 0.245, 10.02], [0.436, 11.888, 1.304], [13.074, 6.597, 7.471]]}}, "structure_relaxed_by_dft": {"cubic_cell_side_angstrom": 14.719, "positions_angstrom": {"Ge": [[5.197, 4.956, 7.811], [1.869, 6.426, 1.908], [3.321, 5.142, 4.659], [13.583, 3.114, 7.93], [9.406, 8.784, 12.722], [14.384, 5.725, 5.683], [8.682, 0.031, 3.544], [8.239, 7.983, 0.714], [4.167, 11.611, 6.799], [3.762, 1.736, 8.398], [4.44, 0.466, 5.581], [1.851, 9.912, 7.888], [3.853, 11.666, 13.371], [0.793, 13.209, 13.922], [8.385, 5.709, 8.657], [13.148, 13.248, 0.947]], "S": [[1.796, 0.461, 14.383], [5.234, 4.495, 5.615], [7.032, 3.949, 8.597], [1.906, 12.097, 12.346], [13.326, 0.703, 1.6], [2.542, 3.35, 3.546], [11.424, 2.502, 7.822], [13.81, 2.606, 12.521], [11.013, 7.036, 9.983]], "Se": [[12.326, 12.627, 8.563], [3.464, 10.559, 0.768], [9.685, 1.415, 1.901], [10.154, 14.495, 0.301], [9.305, 6.133, 6.541], [7.447, 1.838, 4.524], [0.042, 0.687, 3.213], [5.366, 7.344, 8.026], [1.757, 7.0, 14.296], [14.284, 9.903, 7.21], [9.988, 5.072, 10.28], [13.433, 6.805, 3.745], [0.713, 2.77, 11.024], [0.366, 13.401, 6.133], [10.05, 13.807, 5.263], [8.84, 8.554, 6.585], [10.523, 14.067, 9.054], [0.515, 8.085, 3.028], [2.384, 1.239, 6.512], [7.914, 13.685, 0.264], [0.019, 11.191, 5.312], [5.701, 4.471, 14.717], [3.335, 9.502, 6.07], [12.355, 10.171, 2.757], [2.143, 8.554, 9.829], [9.576, 4.686, 0.595], [4.0, 6.612, 2.912], [8.391, 0.364, 12.152], [10.127, 9.325, 0.186], [8.566, 6.131, 2.151], [6.291, 2.241, 14.586], [2.522, 12.168, 8.409], [3.543, 0.655, 10.535], [8.236, 13.339, 6.623], [4.776, 8.678, 0.493], [5.343, 1.518, 3.588], [11.281, 12.123, 1.833], [8.758, 10.662, 11.366], [7.565, 11.044, 6.152], [13.486, 0.038, 5.136], [5.831, 1.101, 7.387], [3.478, 14.307, 0.779], [14.631, 8.502, 10.562], [13.255, 13.525, 13.255], [4.532, 5.069, 12.752], [14.106, 5.105, 9.124], [7.035, 11.255, 12.786], [13.224, 5.443, 0.024], [1.915, 6.282, 6.199], [14.031, 3.382, 5.603], [5.018, 10.307, 11.823], [7.567, 7.36, 13.233], [5.233, 13.776, 10.298], [2.283, 4.928, 13.323], [3.373, 4.024, 8.979], [7.65, 12.878, 2.466], [13.902, 10.607, 11.411], [0.089, 1.452, 9.166], [4.471, 12.924, 4.857], [0.935, 4.25, 2.312], [6.182, 11.215, 8.032], [11.993, 10.847, 10.097], [8.117, 2.483, 13.034], [12.805, 4.593, 12.595], [11.071, 1.533, 9.773], [7.129, 7.513, 9.574], [9.609, 9.058, 4.464], [11.721, 4.155, 1.312], [11.41, 7.713, 12.017], [4.981, 13.751, 13.765], [6.606, 9.236, 1.918], [11.676, 10.237, 4.955], [7.216, 0.288, 10.09], [0.441, 12.024, 1.248], [13.153, 6.546, 7.525]]}}, "run_times": ["melt and quench on a learned NEP in LAMMPS, and an anneal on PET-MAD-S 1.6, 6 runs (100 atoms): 747 to 1,482 s each on 4 vCPUs (AMD EPYC, Intel Xeon).", "r²SCAN+rVV10 relaxation in VASP, 6 runs (100 atoms): 535 to 2,211 s each on 16 vCPUs (AMD EPYC, Intel Xeon).", "r²SCAN response to a field in VASP, 4 runs (100 atoms): 1,246 to 3,327 s each on 16 vCPUs (AMD EPYC, Intel Xeon).", "r²SCAN+rVV10 force constants in VASP, 4 runs (100 atoms): 608 to 1,622 s each on 16 vCPUs (AMD EPYC, Intel Xeon).", "r²SCAN+rVV10 elastic constants in VASP, 5 runs (100 atoms): 969 to 1,358 s each on 16 vCPUs (AMD EPYC, Intel Xeon).", "HSE06 levels in VASP, 4 runs (100 atoms): 164 to 182 s each on 16 vCPUs (AMD EPYC, Intel Xeon).", "r²SCAN optical spectrum in VASP, 4 runs (100 atoms): 470 to 1,127 s each on 16 vCPUs (AMD EPYC, Intel Xeon).", "r²SCAN+rVV10 elastic constants in VASP, with no result: 968 s on 16 vCPUs (AMD EPYC)."]}